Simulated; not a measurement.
{"formula": "Zn4V2O9", "space_group": "P2_1", "property": "infrared spectrum", "method": {"name": "r²SCAN, from the harmonic vibrations at Γ and the Born charges", "program": "dft", "known_error": "In our tests of r²SCAN on 200 measured infrared and Raman lines of 41 crystals, half of the frequencies were within 1.6% and nine in ten within 7%, soft ones worst, but no intensity was compared with a measurement."}, "notes": ["By symmetry, the optical modes are 89A + 88B, seen in both Raman and infrared spectra.", "Only a few kinds of bond are examined in naming a mode's motion, so it may also stretch others.", "The lines are at their harmonic, transverse frequencies. Stability away from Γ wasn't calculated. Intensities are areas, averaged over directions and for a mole of the formula as it's written. A relative one has the largest as 100. Brackets give the direction of the field that is absorbed. Only the main shares of the kinetic energy are given.", "The remaining notes are on the crystal's structure and ground state.", "In our tests on thirteen oxides of pentavalent V, the gap in r²SCAN was from 13% narrower than the measured one to 30% wider, and more often wider."], "values": {"infrared_active_lines": 177, "strongest_line_cm-1": 748, "its_intensity_km_per_mol": 1727, "total_intensity_km_per_mol": 11683, "highest_polar_longitudinal_frequency_cm-1": 987, "lines": [{"frequency_cm-1": 58, "symmetry": "A (∥ b)", "relative_intensity": 0, "raman_active": true, "kinetic_energy": "Zn 57%, O 29%"}, {"frequency_cm-1": 61, "symmetry": "B (⊥ b)", "relative_intensity": 0, "raman_active": true, "kinetic_energy": "Zn 74%, O 22%"}, {"frequency_cm-1": 66, "symmetry": "A (∥ b)", "relative_intensity": 1, "raman_active": true, "kinetic_energy": "Zn 82%"}, {"frequency_cm-1": 71, "symmetry": "B (⊥ b)", "relative_intensity": 0, "raman_active": true, "kinetic_energy": "Zn 71%, O 20%"}, {"frequency_cm-1": 77, "symmetry": "A (∥ b)", "relative_intensity": 0, "raman_active": true, "kinetic_energy": "Zn 43%, O 40%, V 17%"}, {"frequency_cm-1": 80, "symmetry": "B (⊥ b)", "relative_intensity": 0, "raman_active": true, "kinetic_energy": "Zn 75%, O 15%"}, {"frequency_cm-1": 82, "symmetry": "A (∥ b)", "relative_intensity": 0, "raman_active": true, "kinetic_energy": "Zn 62%, O 29%"}, {"frequency_cm-1": 84, "symmetry": "B (⊥ b)", "relative_intensity": 0, "raman_active": true, "kinetic_energy": "Zn 77%, O 16%"}, {"frequency_cm-1": 89, "symmetry": "A (∥ b)", "relative_intensity": 0, "raman_active": true, "kinetic_energy": "Zn 47%, O 39%"}, {"frequency_cm-1": 92, "symmetry": "B (⊥ b)", "relative_intensity": 0, "raman_active": true, "kinetic_energy": "Zn 63%, O 25%"}, {"frequency_cm-1": 93, "symmetry": "A (∥ b)", "relative_intensity": 0, "raman_active": true, "kinetic_energy": "Zn 77%, O 18%"}, {"frequency_cm-1": 95, "symmetry": "B (⊥ b)", "relative_intensity": 0, "raman_active": true, "kinetic_energy": "Zn 63%, O 26%"}, {"frequency_cm-1": 97, "symmetry": "A (∥ b)", "relative_intensity": 0, "raman_active": true, "kinetic_energy": "Zn 66%, O 24%"}, {"frequency_cm-1": 99, "symmetry": "A (∥ b)", "relative_intensity": 0, "raman_active": true, "kinetic_energy": "Zn 47%, O 32%, V 21%"}, {"frequency_cm-1": 101, "symmetry": "B (⊥ b)", "relative_intensity": 0, "raman_active": true, "kinetic_energy": "Zn 57%, O 28%, V 15%"}, {"frequency_cm-1": 103, "symmetry": "A (∥ b)", "relative_intensity": 0, "raman_active": true, "kinetic_energy": "Zn 48%, O 38%"}, {"frequency_cm-1": 106, "symmetry": "A (∥ b)", "relative_intensity": 0, "raman_active": true, "kinetic_energy": "Zn 68%, O 22%"}, {"frequency_cm-1": 107, "symmetry": "B (⊥ b)", "relative_intensity": 0, "raman_active": true, "kinetic_energy": "Zn 51%, O 32%, V 17%"}, {"frequency_cm-1": 110, "symmetry": "A (∥ b)", "relative_intensity": 0, "raman_active": true, "kinetic_energy": "Zn 48%, O 36%, V 16%"}, {"frequency_cm-1": 110, "symmetry": "B (⊥ b)", "relative_intensity": 0, "raman_active": true, "kinetic_energy": "Zn 48%, O 37%, V 15%"}, {"frequency_cm-1": 115, "symmetry": "A (∥ b)", "relative_intensity": 0, "raman_active": true, "kinetic_energy": "Zn 48%, O 34%, V 18%"}, {"frequency_cm-1": 115, "symmetry": "B (⊥ b)", "relative_intensity": 0, "raman_active": true, "kinetic_energy": "Zn 64%, O 27%"}, {"frequency_cm-1": 116, "symmetry": "B (⊥ b)", "relative_intensity": 0, "raman_active": true, "kinetic_energy": "Zn 55%, O 31%"}, {"frequency_cm-1": 118, "symmetry": "B (⊥ b)", "relative_intensity": 0, "raman_active": true, "kinetic_energy": "Zn 70%, O 23%"}, {"frequency_cm-1": 118, "symmetry": "A (∥ b)", "relative_intensity": 0, "raman_active": true, "kinetic_energy": "Zn 65%, O 25%"}, {"frequency_cm-1": 121, "symmetry": "B (⊥ b)", "relative_intensity": 0, "raman_active": true, "kinetic_energy": "Zn 46%, O 41%"}, {"frequency_cm-1": 122, "symmetry": "A (∥ b)", "relative_intensity": 0, "raman_active": true, "kinetic_energy": "Zn 50%, O 29%, V 21%"}, {"frequency_cm-1": 125, "symmetry": "B (⊥ b)", "relative_intensity": 1, "raman_active": true, "kinetic_energy": "Zn 54%, O 28%, V 17%"}, {"frequency_cm-1": 128, "symmetry": "A (∥ b)", "relative_intensity": 0, "raman_active": true, "kinetic_energy": "Zn 65%, O 20%, V 15%"}, {"frequency_cm-1": 131, "symmetry": "A (∥ b)", "relative_intensity": 0, "raman_active": true, "kinetic_energy": "Zn 57%, O 29%"}, {"frequency_cm-1": 135, "symmetry": "B (⊥ b)", "relative_intensity": 0, "raman_active": true, "kinetic_energy": "O 57%, Zn 23%, V 20%"}, {"frequency_cm-1": 135, "symmetry": "A (∥ b)", "relative_intensity": 0, "raman_active": true, "kinetic_energy": "Zn 62%, O 22%, V 15%"}, {"frequency_cm-1": 139, "symmetry": "A (∥ b)", "relative_intensity": 0, "raman_active": true, "kinetic_energy": "Zn 47%, O 38%"}, {"frequency_cm-1": 141, "symmetry": "A (∥ b)", "relative_intensity": 2, "raman_active": true, "kinetic_energy": "Zn 57%, O 32%"}, {"frequency_cm-1": 142, "symmetry": "B (⊥ b)", "relative_intensity": 3, "raman_active": true, "kinetic_energy": "Zn 57%, O 30%"}, {"frequency_cm-1": 145, "symmetry": "B (⊥ b)", "relative_intensity": 0, "raman_active": true, "kinetic_energy": "Zn 60%, O 32%"}, {"frequency_cm-1": 146, "symmetry": "A (∥ b)", "relative_intensity": 2, "raman_active": true, "kinetic_energy": "Zn 58%, O 32%"}, {"frequency_cm-1": 147, "symmetry": "B (⊥ b)", "relative_intensity": 8, "raman_active": true, "kinetic_energy": "O 54%, Zn 37%"}, {"frequency_cm-1": 149, "symmetry": "A (∥ b)", "relative_intensity": 0, "raman_active": true, "kinetic_energy": "Zn 56%, O 26%, V 18%"}, {"frequency_cm-1": 155, "symmetry": "A (∥ b)", "relative_intensity": 1, "raman_active": true, "kinetic_energy": "O 47%, Zn 45%"}, {"frequency_cm-1": 156, "symmetry": "B (⊥ b)", "relative_intensity": 1, "raman_active": true, "kinetic_energy": "Zn 62%, O 33%"}, {"frequency_cm-1": 158, "symmetry": "B (⊥ b)", "relative_intensity": 2, "raman_active": true, "kinetic_energy": "Zn 64%, O 27%"}, {"frequency_cm-1": 161, "symmetry": "B (⊥ b)", "relative_intensity": 1, "raman_active": true, "kinetic_energy": "Zn 56%, O 33%"}, {"frequency_cm-1": 162, "symmetry": "A (∥ b)", "relative_intensity": 2, "raman_active": true, "kinetic_energy": "Zn 60%, O 34%"}, {"frequency_cm-1": 164, "symmetry": "A (∥ b)", "relative_intensity": 0, "raman_active": true, "kinetic_energy": "Zn 56%, O 31%"}, {"frequency_cm-1": 166, "symmetry": "B (⊥ b)", "relative_intensity": 0, "raman_active": true, "kinetic_energy": "Zn 59%, O 27%"}, {"frequency_cm-1": 167, "symmetry": "A (∥ b)", "relative_intensity": 0, "raman_active": true, "kinetic_energy": "Zn 71%, O 20%"}, {"frequency_cm-1": 168, "symmetry": "B (⊥ b)", "relative_intensity": 2, "raman_active": true, "kinetic_energy": "Zn 48%, O 45%"}, {"frequency_cm-1": 174, "symmetry": "A (∥ b)", "relative_intensity": 0, "raman_active": true, "kinetic_energy": "Zn 45%, O 43%"}, {"frequency_cm-1": 177, "symmetry": "B (⊥ b)", "relative_intensity": 0, "raman_active": true, "kinetic_energy": "O 44%, Zn 41%"}, {"frequency_cm-1": 179, "symmetry": "B (⊥ b)", "relative_intensity": 3, "raman_active": true, "kinetic_energy": "Zn 53%, O 36%"}, {"frequency_cm-1": 183, "symmetry": "B (⊥ b)", "relative_intensity": 1, "raman_active": true, "kinetic_energy": "Zn 60%, O 27%"}, {"frequency_cm-1": 183, "symmetry": "A (∥ b)", "relative_intensity": 0, "raman_active": true, "kinetic_energy": "Zn 49%, O 40%"}, {"frequency_cm-1": 186, "symmetry": "A (∥ b)", "relative_intensity": 0, "raman_active": true, "kinetic_energy": "O 52%, Zn 38%"}, {"frequency_cm-1": 193, "symmetry": "A (∥ b)", "relative_intensity": 0, "raman_active": true, "kinetic_energy": "O 52%, Zn 38%"}, {"frequency_cm-1": 194, "symmetry": "B (⊥ b)", "relative_intensity": 0, "raman_active": true, "kinetic_energy": "O 54%, Zn 40%"}, {"frequency_cm-1": 199, "symmetry": "B (⊥ b)", "relative_intensity": 1, "raman_active": true, "kinetic_energy": "Zn 51%, O 37%"}, {"frequency_cm-1": 199, "symmetry": "A (∥ b)", "relative_intensity": 0, "raman_active": true, "kinetic_energy": "O 56%, Zn 34%"}, {"frequency_cm-1": 201, "symmetry": "B (⊥ b)", "relative_intensity": 2, "raman_active": true, "kinetic_energy": "O 47%, Zn 39%"}, {"frequency_cm-1": 206, "symmetry": "A (∥ b)", "relative_intensity": 0, "raman_active": true, "kinetic_energy": "O 45%, Zn 34%, V 21%"}, {"frequency_cm-1": 207, "symmetry": "B (⊥ b)", "relative_intensity": 7, "raman_active": true, "kinetic_energy": "Zn 46%, O 45%"}, {"frequency_cm-1": 213, "symmetry": "B (⊥ b)", "relative_intensity": 3, "raman_active": true, "kinetic_energy": "O 46%, Zn 42%"}, {"frequency_cm-1": 213, "symmetry": "A (∥ b)", "relative_intensity": 0, "raman_active": true, "kinetic_energy": "O 54%, Zn 39%"}, {"frequency_cm-1": 215, "symmetry": "B (⊥ b)", "relative_intensity": 3, "raman_active": true, "kinetic_energy": "O 52%, Zn 40%"}, {"frequency_cm-1": 216, "symmetry": "A (∥ b)", "relative_intensity": 0, "raman_active": true, "kinetic_energy": "Zn 47%, O 43%"}, {"frequency_cm-1": 223, "symmetry": "A (∥ b)", "relative_intensity": 2, "raman_active": true, "kinetic_energy": "O 54%, Zn 36%"}, {"frequency_cm-1": 225, "symmetry": "B (⊥ b)", "relative_intensity": 0, "raman_active": true, "kinetic_energy": "Zn 48%, O 39%"}, {"frequency_cm-1": 226, "symmetry": "A (∥ b)", "relative_intensity": 1, "raman_active": true, "kinetic_energy": "Zn 51%, O 42%"}, {"frequency_cm-1": 231, "symmetry": "B (⊥ b)", "relative_intensity": 1, "raman_active": true, "kinetic_energy": "O 61%, Zn 27%"}, {"frequency_cm-1": 233, "symmetry": "A (∥ b)", "relative_intensity": 1, "raman_active": true, "kinetic_energy": "Zn 51%, O 28%, V 21%"}, {"frequency_cm-1": 238, "symmetry": "A (∥ b)", "relative_intensity": 0, "raman_active": true, "kinetic_energy": "O 50%, Zn 40%"}, {"frequency_cm-1": 238, "symmetry": "B (⊥ b)", "relative_intensity": 3, "raman_active": true, "kinetic_energy": "Zn 69%, O 25%"}, {"frequency_cm-1": 242, "symmetry": "B (⊥ b)", "relative_intensity": 3, "raman_active": true, "kinetic_energy": "O 54%, Zn 34%"}, {"frequency_cm-1": 242, "symmetry": "B (⊥ b)", "relative_intensity": 1, "raman_active": true, "kinetic_energy": "O 48%, Zn 31%, V 20%"}, {"frequency_cm-1": 251, "symmetry": "A (∥ b)", "relative_intensity": 3, "raman_active": true, "kinetic_energy": "O 61%, Zn 28%"}, {"frequency_cm-1": 256, "symmetry": "B (⊥ b)", "relative_intensity": 11, "raman_active": true, "kinetic_energy": "O 41%, Zn 38%, V 21%"}, {"frequency_cm-1": 259, "symmetry": "B (⊥ b)", "relative_intensity": 3, "raman_active": true, "kinetic_energy": "O 70%, V 16%"}, {"frequency_cm-1": 261, "symmetry": "A (∥ b)", "relative_intensity": 0, "raman_active": true, "kinetic_energy": "O 62%, Zn 25%"}, {"frequency_cm-1": 264, "symmetry": "A (∥ b)", "relative_intensity": 0, "raman_active": true, "kinetic_energy": "O 70%, Zn 19%"}, {"frequency_cm-1": 274, "symmetry": "A (∥ b)", "relative_intensity": 3, "raman_active": true, "kinetic_energy": "O 58%, Zn 35%"}, {"frequency_cm-1": 275, "symmetry": "B (⊥ b)", "relative_intensity": 3, "raman_active": true, "kinetic_energy": "O 63%, Zn 22%"}, {"frequency_cm-1": 279, "symmetry": "B (⊥ b)", "relative_intensity": 0, "raman_active": true, "kinetic_energy": "O 63%, V 23%"}, {"frequency_cm-1": 280, "symmetry": "A (∥ b)", "relative_intensity": 0, "raman_active": true, "kinetic_energy": "O 77%"}, {"frequency_cm-1": 283, "symmetry": "A (∥ b)", "relative_intensity": 3, "raman_active": true, "kinetic_energy": "O 60%, Zn 26%"}, {"frequency_cm-1": 284, "symmetry": "B (⊥ b)", "relative_intensity": 1, "raman_active": true, "kinetic_energy": "O 75%"}, {"frequency_cm-1": 291, "symmetry": "A (∥ b)", "relative_intensity": 1, "raman_active": true, "kinetic_energy": "O 67%, Zn 21%"}, {"frequency_cm-1": 291, "symmetry": "B (⊥ b)", "relative_intensity": 10, "raman_active": true, "kinetic_energy": "O 70%, Zn 17%", "motion": "stretches Zn–O"}, {"frequency_cm-1": 295, "symmetry": "B (⊥ b)", "relative_intensity": 0, "raman_active": true, "kinetic_energy": "O 75%, Zn 16%"}, {"frequency_cm-1": 298, "symmetry": "A (∥ b)", "relative_intensity": 2, "raman_active": true, "kinetic_energy": "O 72%, V 15%"}, {"frequency_cm-1": 301, "symmetry": "A (∥ b)", "relative_intensity": 0, "raman_active": true, "kinetic_energy": "O 56%, V 22%, Zn 22%"}, {"frequency_cm-1": 304, "symmetry": "B (⊥ b)", "relative_intensity": 0, "raman_active": true, "kinetic_energy": "O 57%, V 25%, Zn 18%"}, {"frequency_cm-1": 306, "symmetry": "A (∥ b)", "relative_intensity": 0, "raman_active": true, "kinetic_energy": "O 65%, V 19%, Zn 15%"}, {"frequency_cm-1": 319, "symmetry": "B (⊥ b)", "relative_intensity": 0, "raman_active": true, "kinetic_energy": "O 74%, V 20%", "motion": "bends VO₄ groups"}, {"frequency_cm-1": 321, "symmetry": "B (⊥ b)", "relative_intensity": 0, "raman_active": true, "kinetic_energy": "O 63%, V 23%"}, {"frequency_cm-1": 322, "symmetry": "A (∥ b)", "relative_intensity": 1, "raman_active": true, "kinetic_energy": "O 77%"}, {"frequency_cm-1": 325, "symmetry": "A (∥ b)", "relative_intensity": 0, "raman_active": true, "kinetic_energy": "O 63%, V 20%, Zn 17%", "motion": "stretches Zn–O"}, {"frequency_cm-1": 326, "symmetry": "B (⊥ b)", "relative_intensity": 3, "raman_active": true, "kinetic_energy": "O 69%, Zn 16%, V 15%", "motion": "bends VO₄ groups"}, {"frequency_cm-1": 329, "symmetry": "A (∥ b)", "relative_intensity": 0, "raman_active": true, "kinetic_energy": "O 58%, Zn 22%, V 21%"}, {"frequency_cm-1": 333, "symmetry": "B (⊥ b)", "relative_intensity": 0, "raman_active": true, "kinetic_energy": "O 76%, V 18%", "motion": "bends VO₄ groups"}, {"frequency_cm-1": 341, "symmetry": "A (∥ b)", "relative_intensity": 0, "raman_active": true, "kinetic_energy": "O 91%", "motion": "bends VO₄ groups"}, {"frequency_cm-1": 341, "symmetry": "B (⊥ b)", "relative_intensity": 0, "raman_active": true, "kinetic_energy": "O 77%", "motion": "bends VO₄ groups"}, {"frequency_cm-1": 345, "symmetry": "B (⊥ b)", "relative_intensity": 3, "raman_active": true, "kinetic_energy": "O 72%, V 15%", "motion": "bends VO₄ groups"}, {"frequency_cm-1": 351, "symmetry": "B (⊥ b)", "relative_intensity": 0, "raman_active": true, "kinetic_energy": "O 75%, V 15%", "motion": "stretches Zn–O"}, {"frequency_cm-1": 357, "symmetry": "A (∥ b)", "relative_intensity": 1, "raman_active": true, "kinetic_energy": "O 82%", "motion": "bends VO₄ groups"}, {"frequency_cm-1": 365, "symmetry": "A (∥ b)", "relative_intensity": 0, "raman_active": true, "kinetic_energy": "O 80%", "motion": "bends VO₄ groups"}, {"frequency_cm-1": 370, "symmetry": "A (∥ b)", "relative_intensity": 2, "raman_active": true, "kinetic_energy": "O 82%", "motion": "bends VO₄ groups"}, {"frequency_cm-1": 371, "symmetry": "B (⊥ b)", "relative_intensity": 2, "raman_active": true, "kinetic_energy": "O 73%, V 21%", "motion": "bends VO₄ groups"}, {"frequency_cm-1": 374, "symmetry": "B (⊥ b)", "relative_intensity": 0, "raman_active": true, "kinetic_energy": "O 77%, V 19%", "motion": "bends VO₄ groups"}, {"frequency_cm-1": 377, "symmetry": "A (∥ b)", "relative_intensity": 0, "raman_active": true, "kinetic_energy": "O 80%, V 16%", "motion": "bends VO₄ groups"}, {"frequency_cm-1": 381, "symmetry": "A (∥ b)", "relative_intensity": 1, "raman_active": true, "kinetic_energy": "O 73%, V 19%", "motion": "bends VO₄ groups"}, {"frequency_cm-1": 383, "symmetry": "B (⊥ b)", "relative_intensity": 1, "raman_active": true, "kinetic_energy": "O 87%", "motion": "bends VO₄ groups"}, {"frequency_cm-1": 386, "symmetry": "B (⊥ b)", "relative_intensity": 2, "raman_active": true, "kinetic_energy": "O 88%", "motion": "bends VO₄ groups"}, {"frequency_cm-1": 390, "symmetry": "A (∥ b)", "relative_intensity": 2, "raman_active": true, "kinetic_energy": "O 84%", "motion": "bends VO₄ groups"}, {"frequency_cm-1": 397, "symmetry": "B (⊥ b)", "relative_intensity": 0, "raman_active": true, "kinetic_energy": "O 85%", "motion": "bends VO₄ groups"}, {"frequency_cm-1": 398, "symmetry": "A (∥ b)", "relative_intensity": 1, "raman_active": true, "kinetic_energy": "O 87%", "motion": "bends VO₄ groups"}, {"frequency_cm-1": 399, "symmetry": "B (⊥ b)", "relative_intensity": 2, "raman_active": true, "kinetic_energy": "O 88%", "motion": "bends VO₄ groups"}, {"frequency_cm-1": 400, "symmetry": "A (∥ b)", "relative_intensity": 0, "raman_active": true, "kinetic_energy": "O 81%", "motion": "bends VO₄ groups"}, {"frequency_cm-1": 408, "symmetry": "A (∥ b)", "relative_intensity": 0, "raman_active": true, "kinetic_energy": "O 93%", "motion": "bends VO₄ groups"}, {"frequency_cm-1": 408, "symmetry": "B (⊥ b)", "relative_intensity": 0, "raman_active": true, "kinetic_energy": "O 88%", "motion": "bends VO₄ groups"}, {"frequency_cm-1": 415, "symmetry": "B (⊥ b)", "relative_intensity": 5, "raman_active": true, "kinetic_energy": "O 88%", "motion": "bends VO₄ groups"}, {"frequency_cm-1": 424, "symmetry": "A (∥ b)", "relative_intensity": 2, "raman_active": true, "kinetic_energy": "O 87%", "motion": "stretches Zn–O"}, {"frequency_cm-1": 427, "symmetry": "B (⊥ b)", "relative_intensity": 3, "raman_active": true, "kinetic_energy": "O 92%", "motion": "stretches Zn–O"}, {"frequency_cm-1": 434, "symmetry": "B (⊥ b)", "relative_intensity": 4, "raman_active": true, "kinetic_energy": "O 89%", "motion": "stretches Zn–O"}, {"frequency_cm-1": 438, "symmetry": "A (∥ b)", "relative_intensity": 0, "raman_active": true, "kinetic_energy": "O 85%", "motion": "bends VO₄ groups"}, {"frequency_cm-1": 449, "symmetry": "A (∥ b)", "relative_intensity": 0, "raman_active": true, "kinetic_energy": "O 85%", "motion": "bends VO₄ groups"}, {"frequency_cm-1": 450, "symmetry": "B (⊥ b)", "relative_intensity": 1, "raman_active": true, "kinetic_energy": "O 91%", "motion": "bends VO₄ groups"}, {"frequency_cm-1": 452, "symmetry": "A (∥ b)", "relative_intensity": 8, "raman_active": true, "kinetic_energy": "O 91%", "motion": "stretches Zn–O"}, {"frequency_cm-1": 456, "symmetry": "A (∥ b)", "relative_intensity": 0, "raman_active": true, "kinetic_energy": "O 91%", "motion": "stretches Zn–O"}, {"frequency_cm-1": 458, "symmetry": "B (⊥ b)", "relative_intensity": 5, "raman_active": true, "kinetic_energy": "O 90%", "motion": "stretches Zn–O"}, {"frequency_cm-1": 464, "symmetry": "B (⊥ b)", "relative_intensity": 3, "raman_active": true, "kinetic_energy": "O 92%", "motion": "stretches Zn–O"}, {"frequency_cm-1": 472, "symmetry": "A (∥ b)", "relative_intensity": 2, "raman_active": true, "kinetic_energy": "O 91%", "motion": "bends VO₄ groups"}, {"frequency_cm-1": 472, "symmetry": "B (⊥ b)", "relative_intensity": 1, "raman_active": true, "kinetic_energy": "O 91%", "motion": "stretches Zn–O"}, {"frequency_cm-1": 486, "symmetry": "A (∥ b)", "relative_intensity": 3, "raman_active": true, "kinetic_energy": "O 89%", "motion": "stretches Zn–O"}, {"frequency_cm-1": 490, "symmetry": "B (⊥ b)", "relative_intensity": 0, "raman_active": true, "kinetic_energy": "O 92%", "motion": "bends VO₄ groups"}, {"frequency_cm-1": 492, "symmetry": "A (∥ b)", "relative_intensity": 0, "raman_active": true, "kinetic_energy": "O 93%", "motion": "bends VO₄ groups"}, {"frequency_cm-1": 495, "symmetry": "A (∥ b)", "relative_intensity": 1, "raman_active": true, "kinetic_energy": "O 90%", "motion": "bends VO₄ groups"}, {"frequency_cm-1": 500, "symmetry": "B (⊥ b)", "relative_intensity": 11, "raman_active": true, "kinetic_energy": "O 90%", "motion": "bends VO₄ groups"}, {"frequency_cm-1": 507, "symmetry": "B (⊥ b)", "relative_intensity": 6, "raman_active": true, "kinetic_energy": "O 92%", "motion": "stretches Zn–O"}, {"frequency_cm-1": 513, "symmetry": "A (∥ b)", "relative_intensity": 0, "raman_active": true, "kinetic_energy": "O 91%", "motion": "stretches Zn–O"}, {"frequency_cm-1": 515, "symmetry": "A (∥ b)", "relative_intensity": 2, "raman_active": true, "kinetic_energy": "O 91%", "motion": "bends VO₄ groups"}, {"frequency_cm-1": 517, "symmetry": "B (⊥ b)", "relative_intensity": 7, "raman_active": true, "kinetic_energy": "O 93%", "motion": "stretches Zn–O"}, {"frequency_cm-1": 530, "symmetry": "B (⊥ b)", "relative_intensity": 0, "raman_active": true, "kinetic_energy": "O 94%", "motion": "stretches Zn–O"}, {"frequency_cm-1": 532, "symmetry": "A (∥ b)", "relative_intensity": 1, "raman_active": true, "kinetic_energy": "O 94%", "motion": "stretches Zn–O"}, {"frequency_cm-1": 572, "symmetry": "A (∥ b)", "relative_intensity": 2, "raman_active": true, "kinetic_energy": "O 94%", "motion": "stretches Zn–O"}, {"frequency_cm-1": 574, "symmetry": "B (⊥ b)", "relative_intensity": 0, "raman_active": true, "kinetic_energy": "O 93%", "motion": "stretches Zn–O"}, {"frequency_cm-1": 659, "symmetry": "A (∥ b)", "relative_intensity": 3, "raman_active": true, "kinetic_energy": "O 71%, V 29%", "motion": "stretches V–O antisymmetrically"}, {"frequency_cm-1": 686, "symmetry": "B (⊥ b)", "relative_intensity": 37, "raman_active": true, "kinetic_energy": "O 76%, V 24%", "motion": "stretches V–O antisymmetrically"}, {"frequency_cm-1": 707, "symmetry": "A (∥ b)", "relative_intensity": 3, "raman_active": true, "kinetic_energy": "O 63%, V 37%", "motion": "stretches V–O antisymmetrically"}, {"frequency_cm-1": 736, "symmetry": "B (⊥ b)", "relative_intensity": 57, "raman_active": true, "kinetic_energy": "O 66%, V 33%", "motion": "stretches V–O antisymmetrically"}, {"frequency_cm-1": 736, "symmetry": "A (∥ b)", "relative_intensity": 13, "raman_active": true, "kinetic_energy": "O 69%, V 31%", "motion": "stretches V–O antisymmetrically"}, {"frequency_cm-1": 748, "symmetry": "A (∥ b)", "relative_intensity": 100, "raman_active": true, "kinetic_energy": "O 67%, V 33%", "motion": "stretches V–O antisymmetrically"}, {"frequency_cm-1": 756, "symmetry": "B (⊥ b)", "relative_intensity": 52, "raman_active": true, "kinetic_energy": "O 68%, V 32%", "motion": "stretches V–O antisymmetrically"}, {"frequency_cm-1": 761, "symmetry": "B (⊥ b)", "relative_intensity": 0, "raman_active": true, "kinetic_energy": "O 66%, V 33%", "motion": "stretches V–O antisymmetrically"}, {"frequency_cm-1": 764, "symmetry": "A (∥ b)", "relative_intensity": 0, "raman_active": true, "kinetic_energy": "O 73%, V 27%", "motion": "stretches V–O antisymmetrically"}, {"frequency_cm-1": 771, "symmetry": "A (∥ b)", "relative_intensity": 2, "raman_active": true, "kinetic_energy": "O 73%, V 27%", "motion": "stretches V–O antisymmetrically"}, {"frequency_cm-1": 778, "symmetry": "B (⊥ b)", "relative_intensity": 49, "raman_active": true, "kinetic_energy": "O 69%, V 31%", "motion": "stretches V–O antisymmetrically"}, {"frequency_cm-1": 793, "symmetry": "B (⊥ b)", "relative_intensity": 12, "raman_active": true, "kinetic_energy": "O 79%, V 21%", "motion": "stretches V–O"}, {"frequency_cm-1": 796, "symmetry": "A (∥ b)", "relative_intensity": 0, "raman_active": true, "kinetic_energy": "O 77%, V 23%", "motion": "stretches V–O antisymmetrically"}, {"frequency_cm-1": 801, "symmetry": "A (∥ b)", "relative_intensity": 3, "raman_active": true, "kinetic_energy": "O 77%, V 23%", "motion": "stretches V–O"}, {"frequency_cm-1": 803, "symmetry": "B (⊥ b)", "relative_intensity": 46, "raman_active": true, "kinetic_energy": "O 76%, V 24%", "motion": "stretches V–O antisymmetrically"}, {"frequency_cm-1": 810, "symmetry": "B (⊥ b)", "relative_intensity": 2, "raman_active": true, "kinetic_energy": "O 89%", "motion": "stretches V–O"}, {"frequency_cm-1": 827, "symmetry": "A (∥ b)", "relative_intensity": 0, "raman_active": true, "kinetic_energy": "O 85%", "motion": "stretches V–O"}, {"frequency_cm-1": 830, "symmetry": "A (∥ b)", "relative_intensity": 10, "raman_active": true, "kinetic_energy": "O 80%, V 20%", "motion": "stretches V–O"}, {"frequency_cm-1": 837, "symmetry": "B (⊥ b)", "relative_intensity": 7, "raman_active": true, "kinetic_energy": "O 75%, V 25%", "motion": "stretches V–O antisymmetrically"}, {"frequency_cm-1": 842, "symmetry": "A (∥ b)", "relative_intensity": 4, "raman_active": true, "kinetic_energy": "O 84%, V 16%", "motion": "stretches V–O"}, {"frequency_cm-1": 845, "symmetry": "B (⊥ b)", "relative_intensity": 2, "raman_active": true, "kinetic_energy": "O 82%, V 18%", "motion": "stretches V–O"}, {"frequency_cm-1": 847, "symmetry": "B (⊥ b)", "relative_intensity": 4, "raman_active": true, "kinetic_energy": "O 83%, V 16%", "motion": "stretches V–O"}, {"frequency_cm-1": 863, "symmetry": "A (∥ b)", "relative_intensity": 1, "raman_active": true, "kinetic_energy": "O 78%, V 22%", "motion": "stretches V–O antisymmetrically"}, {"frequency_cm-1": 877, "symmetry": "B (⊥ b)", "relative_intensity": 11, "raman_active": true, "kinetic_energy": "O 88%", "motion": "stretches V–O"}, {"frequency_cm-1": 882, "symmetry": "A (∥ b)", "relative_intensity": 9, "raman_active": true, "kinetic_energy": "O 92%", "motion": "stretches V–O"}, {"frequency_cm-1": 890, "symmetry": "A (∥ b)", "relative_intensity": 2, "raman_active": true, "kinetic_energy": "O 81%, V 19%", "motion": "stretches V–O"}, {"frequency_cm-1": 903, "symmetry": "B (⊥ b)", "relative_intensity": 8, "raman_active": true, "kinetic_energy": "O 77%, V 23%", "motion": "stretches V–O antisymmetrically"}, {"frequency_cm-1": 921, "symmetry": "A (∥ b)", "relative_intensity": 7, "raman_active": true, "kinetic_energy": "O 78%, V 22%", "motion": "stretches V–O antisymmetrically"}, {"frequency_cm-1": 934, "symmetry": "B (⊥ b)", "relative_intensity": 0, "raman_active": true, "kinetic_energy": "O 77%, V 23%", "motion": "stretches V–O antisymmetrically"}, {"frequency_cm-1": 945, "symmetry": "B (⊥ b)", "relative_intensity": 6, "raman_active": true, "kinetic_energy": "O 75%, V 25%", "motion": "stretches V–O antisymmetrically"}, {"frequency_cm-1": 966, "symmetry": "A (∥ b)", "relative_intensity": 0, "raman_active": true, "kinetic_energy": "O 81%, V 18%", "motion": "stretches V–O"}, {"frequency_cm-1": 971, "symmetry": "B (⊥ b)", "relative_intensity": 13, "raman_active": true, "kinetic_energy": "O 80%, V 20%", "motion": "stretches V–O"}]}, "structure": {"cell": {"a": 9.668, "b": 8.135, "c": 10.326, "beta": 117.27}, "sites": [["Zn", "2a", 0.0635, 0, 0.2366], ["Zn", "2a", 0.0664, 0.3882, 0.2273], ["Zn", "2a", 0.1936, 0.7517, 0.0823], ["Zn", "2a", 0.2518, 0.0068, 0.7402], ["Zn", "2a", 0.2607, 0.3816, 0.7376], ["Zn", "2a", 0.285, 0.7031, 0.3885], ["Zn", "2a", 0.3976, 0.4536, 0.2069], ["Zn", "2a", 0.4403, 0.0301, 0.2824], ["V", "2a", 0.0425, 0.7037, 0.5565], ["V", "2a", 0.144, 0.1748, 0.0035], ["V", "2a", 0.3598, 0.1894, 0.5202], ["V", "2a", 0.4678, 0.6776, 0.9696], ["O", "2a", 0.0115, 0.1824, 0.0794], ["O", "2a", 0.0581, 0.878, 0.6616], ["O", "2a", 0.0796, 0.5307, 0.6683], ["O", "2a", 0.0716, 0.3144, 0.8707], ["O", "2a", 0.131, 0.1964, 0.6013], ["O", "2a", 0.1377, 0.9768, 0.9455], ["O", "2a", 0.1848, 0.718, 0.5096], ["O", "2a", 0.1863, 0.1892, 0.3658], ["O", "2a", 0.2214, 0.5411, 0.2342], ["O", "2a", 0.2591, 0.8911, 0.2555], ["O", "2a", 0.3205, 0.2277, 0.1486], ["O", "2a", 0.3456, 0.195, 0.8852], ["O", "2a", 0.3461, 0.6294, 0.0454], ["O", "2a", 0.3825, 0.3713, 0.6076], ["O", "2a", 0.3972, 0.0253, 0.6404], ["O", "2a", 0.4154, 0.8555, 0.878], ["O", "2a", 0.4482, 0.5263, 0.8454], ["O", "2a", 0.4987, 0.1765, 0.4597]], "relaxed_in": "r²SCAN", "starting_structure": "a measured one from the Crystallography Open Database"}, "ground_state": {"method": "r²SCAN", "program": "dft", "energy_above_hull_meV_per_atom": 8, "magnetic_order": "none"}, "notes_on_the_results": {"notes": ["The Born charges, as means over directions and each element's atoms, are 2.43 for Zn, 4.04 for V and −1.98 for O. A line's dipole needn't follow from the mean Born charges, since their principal values run from 1.89 to 3.07 for Zn and from −4.02 to −0.63 for O."]}, "run_times": {"this_property": ["r²SCAN DFPT Γ-point phonons, permittivity and Born charges with their ground state (60 atoms, 24 k-points, further k-points of its own for the field's response): 14 min on 16 vCPUs (AMD EPYC)."]}}